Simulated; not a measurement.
{"formula": "Sc5Ga3", "space_group": "P6_3/mcm", "property": "relaxed structure and ground state", "method": {"name": "rVV10", "program": "VASP 6.6.1", "in_general": "The crystal is relaxed with density functional theory in VASP, a plane-wave PAW code, using rVV10, a nonlocal van der Waals functional, with spin. DFT starts from a learned potential's guess (PET-MAD or PET-OMat) where that lies near the starting structure, and from the starting structure too where the guess goes far. A few collinear magnetic orders are tried wherever a moment survives, and the relaxation keeps the starting symmetry unless such an order lowers it. All this is at 0 K, for perfectly ordered crystals, without zero-point energy, spin–orbit coupling or a Hubbard U. VASP gives the energies, forces and stresses, and our own optimiser moves the atoms and the cell, with the stress corrected for the finite cutoff."}, "values": {"volume_Å3_per_atom": 21.14, "density_g_per_cm3": 4.26, "formation_energy_eV_per_atom": -0.481, "band_gap_eV": 0.0, "magnetic_order": "none"}, "structure": {"cell": {"a": 8.114, "c": 5.931}, "sites": [["Sc", "4d", "1/3", "2/3", 0], ["Sc", "6g", 0.2381, 0, 0.25], ["Ga", "6g", 0.5997, 0, 0.25]], "relaxed_in": "rVV10", "starting_structure": "a calculated one from the Materials Project", "before_relaxation": {"space_group": "P6_3/mcm", "cell": {"a": 8.092, "c": 5.948}, "sites": [["Sc", "4d", "1/3", "2/3", 0], ["Sc", "6g", 0.2447, 0, 0.25], ["Ga", "6g", 0.603, 0, 0.25]]}}, "notes_on_the_results": {"notes": ["Relaxed Sc₅Ga₃: space group P6_3/mcm, 16 atoms in the primitive cell, 21.14 Å³ per atom, 4.26 g/cm³", "Neighbours: Sc1 has 6 Ga at 2.89 Å and 8 Sc (2 at 2.97 and 6 at 3.49 Å). Sc2 has 5 Ga (2 at 2.83, 1 at 2.93 and 2 at 3.24 Å) and 10 Sc (2 at 3.35, 4 at 3.49 and 4 at 3.54 Å). Ga has 9 Sc at 2.83 to 3.24 Å. The shortest Ga–Ga distance is 3.38 Å.", "Formation energy: −0.481 eV per atom, from hcp Sc (space group P6_3/mmc) and α-Ga (space group Cmce).", "Magnetism: no moments. No lower state came from starting with parallel or opposed spins.", "Band gap (rVV10): none, so it is a metal. The density of states at the Fermi level, averaged over about 0.1 eV, is 1.30 per eV per atom."]}, "run_times": {"this_calculation": ["The learned potential PET-MAD, first guess at the structure, which DFT may not use (16 atoms): 12 s on 4 vCPUs (Intel Xeon).", "VASP, rVV10 single point, 10 runs: from 65 s (16 atoms, 96 k-points, light settings) to 20 min (32 atoms, 48 k-points, spin-polarised, light settings) on 32 vCPUs, summing to 47 min.", "The learned potential PET-OMat, finite-difference Hessian to precondition DFT's relaxation (16 atoms): 16 s on 4 vCPUs (AMD EPYC).", "VASP, rVV10 relaxation (16 atoms, 80 k-points, 5 steps): 6.2 min on 32 vCPUs (AMD EPYC).", "VASP, rVV10 single point with band energies (16 atoms, 175 k-points, bands at 64 k-points): 5.8 min on 32 vCPUs (AMD EPYC).", "Together these used 32 vCPU-hours."]}}